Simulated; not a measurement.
{"formula": "Ca2Rh3Al9", "space_group": "Cmcm", "property": "electric field gradients and quadrupole couplings", "method": {"name": "r²SCAN", "program": "dft", "known_error": "In our tests on 74 crystals, 83 quadrupole couplings of various elements lay typically 10% from the measured ones, and within 25% four times in five, though small ones can be far off."}, "notes": ["The gradients are for atoms at rest. Vzz is the tensor's principal value of largest size. A coupling is the size of eQVzz/h, for the isotope's tabulated quadrupole moment Q (Stone, IAEA, INDC(NDS)-0833, 2021). A site's number counts its element's sites in the structure's order."], "caution": "Some of these results are doubtful; see the notes after them.", "values": {"sites": {"Ca": {"Vzz_1e21_V_per_m2": -0.51, "asymmetry": 0.91, "isotope": "43Ca", "quadrupole_coupling_size_MHz": 0.506, "highest_NQR_line_MHz": 0.099}, "Rh1": {"Vzz_1e21_V_per_m2": 2.33, "asymmetry": 0.76}, "Rh2": {"Vzz_1e21_V_per_m2": -1.72, "asymmetry": 0.13}, "Al1": {"Vzz_1e21_V_per_m2": -1.59, "asymmetry": 0.87, "Vzz_axis": "along c", "isotope": "27Al", "quadrupole_coupling_size_MHz": 5.65, "highest_NQR_line_MHz": 1.52}, "Al2": {"Vzz_1e21_V_per_m2": 4.22, "asymmetry": 0.06, "Vzz_axis": "along c", "isotope": "27Al", "quadrupole_coupling_size_MHz": 15.0, "highest_NQR_line_MHz": 4.49}, "Al3": {"Vzz_1e21_V_per_m2": 1.81, "asymmetry": 0.94, "Vzz_axis": "at 89° to its shortest bond (to Rh)", "isotope": "27Al", "quadrupole_coupling_size_MHz": 6.41, "highest_NQR_line_MHz": 1.71}, "Al4": {"Vzz_1e21_V_per_m2": 2.41, "asymmetry": 0.1, "Vzz_axis": "along c", "isotope": "27Al", "quadrupole_coupling_size_MHz": 8.53, "highest_NQR_line_MHz": 2.55}}}, "structure": {"cell": {"a": 12.924, "b": 7.608, "c": 9.594}, "sites": [["Ca", "8g", 0.1601, 0.1665, 0.25], ["Rh", "4a", 0, 0, 0], ["Rh", "8e", 0.328, 0, 0], ["Al", "4c", 0, 0.8674, 0.25], ["Al", "8f", 0, 0.3346, 0.0418], ["Al", "8g", 0.1056, 0.5572, 0.25], ["Al", "16h", 0.1666, 0.1692, 0.5707]], "relaxed_in": "r²SCAN", "starting_structure": "a guess, made by putting other elements into another crystal's structure, and relaxing or resizing it with learned potentials"}, "ground_state": {"method": "r²SCAN", "program": "dft", "energy_above_hull_meV_per_atom": 9, "magnetic_order": "none"}, "notes_on_the_results": {"notes": ["By Löwdin's projections, Al2's p orbital along the axis of Vzz holds 0.58 electrons, and the two across it 0.78 each on average; Al3's p orbital along the axis of Vzz holds 0.67 electrons, and the two across it 0.76 each on average; Al4's p orbital along the axis of Vzz holds 0.68 electrons, and the two across it 0.76 each on average. These counts move charge from anions to cations, so they compare only between sites with like neighbours, and to about 0.03 electron. In our tests an imbalance of under 0.2 electron followed the gradient poorly.", "At Ca, Rh1 and Rh2, a coarser mesh of k-points may change the gradient by up to a quarter, or by 0.04 × 10²¹ V/m² where it is small.", "Where the asymmetry is near 1, Vzz's sign and axis say little."]}, "run_times": {"this_property": ["r²SCAN single point with electric field gradients, 2 runs (28 atoms): 11 s (144 k-points) and 15 s (240 k-points) on 16 vCPUs (AMD EPYC).", "r²SCAN single point (28 atoms, 192 k-points): 21 s on 16 vCPUs (AMD EPYC).", "Together these used 13 vCPU-minutes."]}}